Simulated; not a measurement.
{"formula": "Ag3VO4", "space_group": "C2/c", "property": "relaxed structure and ground state", "method": {"name": "LAK", "program": "VASP 6.6.1", "in_general": "The crystal is relaxed with density functional theory in VASP, a plane-wave PAW code, using LAK, a meta-GGA functional, with spin. DFT starts from a learned potential's guess (PET-MAD or PET-OMat) where that lies near the starting structure, and from the starting structure too where the guess goes far. A few collinear magnetic orders are tried wherever a moment survives, and the relaxation keeps the starting symmetry unless such an order lowers it. All this is at 0 K, for perfectly ordered crystals, without zero-point energy, spin–orbit coupling, a Hubbard U or long-range dispersion forces. VASP gives the energies, forces and stresses, and our own optimiser moves the atoms and the cell, with the stress corrected for the finite cutoff."}, "values": {"volume_Å3_per_atom": 15.54, "density_g_per_cm3": 5.86, "formation_energy_eV_per_atom": -1.424, "band_gap_eV": 1.41, "least_direct_gap_eV": 1.68, "magnetic_order": "none"}, "structure": {"cell": {"a": 10.752, "b": 5.007, "c": 10.377, "beta": 117.11}, "sites": [["Ag", "4a", 0, 0, 0], ["Ag", "8f", 0.2382, 0.4609, 0.101], ["V", "4e", 0, 0.5146, 0.25], ["O", "8f", 0.0913, 0.3154, 0.4002], ["O", "8f", 0.1153, 0.2878, 0.7175]], "relaxed_in": "LAK", "starting_structure": "a measured one from the Crystallography Open Database", "before_relaxation": {"space_group": "C2/c", "cell": {"a": 10.177, "b": 4.979, "c": 10.215, "beta": 115.69}, "sites": [["Ag", "4a", 0, 0, 0], ["Ag", "8f", 0.2398, 0.4592, 0.0977], ["V", "4e", 0, 0.5362, 0.25], ["O", "8f", 0.0936, 0.3343, 0.3973], ["O", "8f", 0.1185, 0.2639, 0.7107]]}}, "measured": ["Measured at 100 K: a = 10.177 Å, b = 4.979 Å, c = 10.215 Å and β = 115.69° (Cloet et al., Chemistry of Materials, 2012; COD 4001677). The relaxed volume is 6.6% larger. In the measured cell, the relaxed fractional coordinates put every atom within 0.15 Å of its measured place."], "notes_on_the_results": {"notes": ["Relaxed Ag₃VO₄: space group C2/c, 16 atoms in the primitive cell, 15.54 Å³ per atom, 5.86 g/cm³", "Neighbours: Ag1 has 4 O (2 at 2.34 and 2 at 2.48 Å) [AgO₄ square, angles 83 to 97°]. Ag2 has 4 O at 2.21 to 2.56 Å and 1 Ag at 3.07 Å [AgO₄, with angles of 82 to 174°]. V has 4 O at 1.73 Å [VO₄ tetrahedron]. O1 has 1 V at 1.73 Å and 3 Ag (1 at 2.26, 1 at 2.34 and 1 at 2.56 Å). O2 has 1 V at 1.73 Å and 3 Ag (1 at 2.21, 1 at 2.48 and 1 at 2.50 Å). The shortest Ag–V distance is 3.37 Å.", "Formation energy: −1.424 eV per atom, from fcc Ag (space group Fm-3m), bcc V (space group Im-3m, antiferromagnetic in LAK, unlike the real metal) and O₂ molecules.", "Magnetism: no moments survive from a start with parallel spins.", "Band gap (LAK): 1.41 eV, indirect, from a point near k = (0, 0.54, 0) to a point near k = (0, 0.07, 0). The least direct gap is 1.68 eV, at a point near k = (0, 0.27, 0). Here k is in the reciprocal axes of the conventional cell."]}, "run_times": {"this_calculation": ["VASP, LAK single point (16 atoms, 24 k-points, spin-polarised, light settings): 8.1 min on 4 vCPUs (AMD EPYC).", "VASP, LAK single point (16 atoms, 98 k-points): 3.1 min on 16 vCPUs (Intel Xeon).", "The learned potential PET-OMat, finite-difference Hessian to precondition DFT's relaxation (16 atoms): 11 s on 4 vCPUs (Intel Xeon).", "VASP, LAK relaxation (16 atoms, 24 k-points, 6 steps): 8.3 min on 16 vCPUs (AMD EPYC).", "VASP, LAK single point with band energies (16 atoms, 50 k-points, bands at 121 k-points): 14 min on 16 vCPUs (AMD EPYC).", "Together these used 7.4 vCPU-hours."]}}